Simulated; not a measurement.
{"formula": "K7Fe5S10", "space_group": "C2/c", "property": "phonon spectrum", "method": {"name": "harmonic phonons by finite displacements in r²SCAN+rVV10", "program": "The DFT code for the forces and phonopy 4.13 for the interpolation, with our own scripts for the force constants and sums", "known_error": "In our tests of r²SCAN on magnetic insulators, mostly with a U, the highest optical frequency at Γ, without any longitudinal shift, was typically 1% from the measured one and at worst 35% (17 crystals), and the entropy, which lacks the spins' part, up to 22% too low (4)."}, "notes": ["The force constants are from frozen waves at 6 distinct wavevectors, on a superlattice that is at least 14 Å across.", "Its magnetic state has less symmetry than its space group, as has any distortion that comes with it, which can split modes, and where it makes two kinds of one named point, the softer is listed.", "The LO–TO splitting is from Born charges and ε∞ found by perturbation theory with PBEsol+U, on the crystal as relaxed in PBEsol+U, with a U of 3.5 eV on Fe, so the longitudinal modes and the highest frequency are less sure than the rest.", "The optical frequencies at Γ are without the shift of the longitudinal modes.", "The sums over the modes are given whether or not the crystal survives to each temperature, and leave out anharmonicity, thermal expansion and the spins' part.", "An instability between the calculated wavevectors could be missed, as could a weak one to a uniform strain.", "The Debye temperature is that of a Debye spectrum with the same mean frequency, and can lie far from the usual one, which rests on the sound waves.", "The dispersion's lines are in the reciprocal axes of the conventional cell, and run from Γ up to the wave that doubles the primitive cell. A point with * is interpolated, which is least sure for the lowest branches, and can make a real mode imaginary. At ζ = 0 the longitudinal modes have their shift for that direction. Only the lowest and the highest modes are listed, and … stands for the rest.", "Wavevectors q are in the reciprocal axes of the conventional cell.", "The remaining notes are on the crystal's structure and ground state.", "r²SCAN's large moments can open a gap in a chalcogenide or pnictide of Fe, Co or Ni that is really a metal, as FeSe is, though a real gap may also be over twice as wide.", "r²SCAN+rVV10 can choose the wrong magnetic order, or give one to a crystal that really has none."], "caution": "The crystal's structure or ground state is in some doubt; see the notes after the results.", "structure": {"cell": {"a": 27.562, "b": 11.42, "c": 7.148, "beta": 102.36}, "sites": [["K", "4e", 0, 0.1076, 0.25], ["K", "8f", 0.0765, 0.3969, 0.4346], ["K", "8f", 0.1462, 0.0241, 0.5045], ["K", "8f", 0.2204, 0.3884, 0.543], ["Fe", "4e", 0, 0.7622, 0.25], ["Fe", "8f", 0.0994, 0.2722, 0.9388], ["Fe", "8f", 0.2019, 0.2795, 0.0134], ["S", "8f", 0.031, 0.3483, 0.0116], ["S", "8f", 0.0671, 0.131, 0.7111], ["S", "8f", 0.1482, 0.4044, 0.8296], ["S", "8f", 0.1534, 0.2139, 0.2122], ["S", "8f", 0.227, 0.1346, 0.8257]], "relaxed_in": "r²SCAN+rVV10", "starting_structure": "a calculated one from the Materials Project"}, "values": {"has_imaginary_modes": false, "highest_frequency_cm-1": 395, "optical_frequencies_at_gamma_cm-1": [41, 43, 52, 53, 56, 58, 59, 60, 63, 68, 68, 74, 74, 78, 80, 80, 80, 84, 85, 87, 87, 88, 89, 90, 93, 98, 99, 99, 101, 103, 103, 105, 107, 108, 108, 110, 112, 113, 114, 115, 116, 117, 118, 119, 123, 124, 125, 126, 127, 128, 128, 130, 131, 133, 135, 135, 138, 138, 139, 141, 143, 143, 145, 146, 148, 148, 149, 151, 153, 155, 158, 160, 160, 164, 164, 172, 172, 174, 174, 180, 185, 187, 188, 191, 193, 196, 197, 205, 212, 249, 251, 260, 260, 266, 266, 268, 270, 277, 277, 290, 291, 292, 293, 295, 297, 307, 307, 316, 317, 330, 337, 338, 343, 347, 349, 351, 353, 353, 357, 358, 361, 363, 371, 373, 379, 380, 383, 389, 391], "highest_longitudinal_frequency_at_gamma_cm-1": 394, "frequencies_at_zone_boundary_cm-1": {"q = (1, 0, 0)": [27, 28, 28, 29, 40, 47, 56, 58, 60, 61, 63, 65, 69, 69, 74, 74, 75, 77, 78, 80, 80, 83, 86, 87, 88, 91, 91, 93, 94, 96, 100, 101, 101, 103, 105, 106, 106, 108, 109, 110, 111, 112, 114, 117, 119, 119, 121, 121, 122, 126, 126, 128, 128, 131, 131, 132, 132, 133, 134, 136, 138, 139, 141, 144, 144, 145, 148, 150, 150, 151, 154, 157, 158, 158, 160, 162, 163, 165, 171, 171, 175, 177, 178, 181, 183, 186, 189, 191, 197, 201, 206, 210, 250, 251, 259, 261, 266, 266, 268, 272, 277, 278, 290, 291, 292, 294, 297, 299, 307, 310, 316, 321, 331, 337, 342, 343, 346, 349, 351, 352, 353, 358, 358, 363, 368, 370, 374, 377, 382, 384, 388, 392], "q = (1/2, 1/2, 0)": [32, 33, 35, 37, 43, 46, 50, 50, 55, 58, 63, 66, 68, 70, 74, 74, 76, 79, 80, 82, 83, 84, 87, 87, 88, 91, 92, 93, 95, 97, 97, 98, 101, 102, 103, 105, 106, 107, 109, 109, 111, 112, 116, 118, 118, 120, 122, 122, 123, 125, 127, 128, 128, 130, 130, 133, 135, 135, 136, 138, 138, 140, 141, 143, 145, 146, 147, 148, 150, 151, 153, 154, 156, 160, 161, 162, 164, 166, 170, 172, 177, 178, 180, 182, 182, 185, 189, 191, 197, 200, 210, 211, 250, 250, 259, 261, 265, 267, 269, 270, 277, 278, 291, 291, 293, 293, 295, 296, 307, 308, 316, 318, 332, 337, 340, 340, 348, 350, 352, 353, 354, 357, 359, 363, 366, 370, 374, 378, 382, 384, 389, 391], "q = (1, 0, 1/2)": [41, 41, 48, 48, 52, 52, 60, 60, 63, 63, 66, 66, 73, 73, 76, 76, 78, 78, 81, 81, 82, 82, 86, 86, 89, 89, 92, 92, 96, 96, 98, 98, 100, 100, 101, 101, 106, 106, 107, 107, 110, 110, 112, 112, 115, 115, 120, 120, 121, 121, 126, 126, 127, 127, 132, 132, 135, 135, 137, 137, 138, 138, 143, 143, 144, 144, 147, 147, 150, 150, 154, 154, 161, 161, 162, 162, 166, 166, 170, 170, 179, 179, 185, 185, 188, 188, 191, 191, 199, 199, 203, 203, 250, 250, 260, 260, 266, 266, 269, 269, 277, 277, 290, 290, 293, 293, 295, 295, 306, 306, 316, 316, 334, 334, 339, 339, 351, 351, 353, 353, 356, 356, 362, 362, 369, 369, 375, 375, 381, 381, 394, 394], "q = (0, 0, 1/2)": [41, 41, 45, 45, 52, 52, 58, 58, 62, 62, 68, 68, 73, 73, 78, 78, 79, 79, 81, 81, 85, 85, 87, 87, 89, 89, 91, 91, 94, 94, 97, 97, 98, 98, 101, 101, 104, 104, 106, 106, 111, 111, 114, 114, 118, 118, 122, 122, 122, 122, 125, 125, 127, 127, 129, 129, 132, 132, 136, 136, 138, 138, 140, 140, 146, 146, 149, 149, 153, 153, 155, 155, 161, 161, 163, 163, 164, 164, 172, 172, 178, 178, 183, 183, 188, 188, 193, 193, 199, 199, 202, 202, 250, 250, 259, 259, 266, 266, 269, 269, 277, 277, 290, 290, 293, 293, 295, 295, 306, 306, 316, 316, 333, 333, 340, 340, 350, 350, 353, 353, 358, 358, 361, 361, 368, 368, 375, 375, 382, 382, 394, 394], "q = (1/2, 1/2, 1/2)": [41, 44, 44, 46, 51, 55, 57, 59, 63, 65, 65, 67, 71, 72, 76, 78, 79, 80, 81, 83, 84, 85, 85, 87, 88, 89, 90, 91, 92, 95, 96, 97, 98, 99, 101, 103, 104, 105, 107, 109, 110, 112, 113, 113, 114, 117, 118, 119, 121, 123, 124, 126, 126, 128, 130, 132, 133, 136, 138, 139, 140, 141, 142, 142, 143, 145, 146, 148, 151, 152, 155, 157, 158, 162, 162, 163, 165, 167, 170, 172, 174, 182, 184, 185, 186, 188, 190, 193, 198, 199, 202, 205, 250, 251, 259, 260, 265, 266, 269, 269, 277, 277, 290, 290, 292, 294, 295, 296, 306, 306, 315, 318, 332, 334, 337, 343, 348, 350, 353, 353, 356, 357, 362, 363, 367, 370, 373, 377, 379, 383, 394, 395]}, "dispersion_cm-1": {"(ζ, 0, 0)": {"ζ = 0": [0, 0, 0, 43, 44, 51, 53, 56, 58, 59, 60, 63, 68, 68, 74, 74, 78, "…", 379, 380, 383, 389, 394], "ζ = 1/2*": [14, 15, 28, 39, 39, 45, 54, 56, 60, 60, 63, 67, 69, 70, 75, 75, "…", 378, 381, 384, 389, 393], "ζ = 1": [27, 28, 28, 29, 40, 47, 57, 58, 61, 61, 63, 65, 69, 69, 74, "…", 377, 382, 385, 388, 392]}, "(0, ζ, 0)": {"ζ = 0": [0, 0, 0, 41, 43, 52, 53, 56, 58, 59, 60, 63, 68, 69, 74, 74, 78, "…", 379, 383, 384, 390, 391], "ζ = 1/2*": [30, 32, 37, 39, 43, 44, 49, 51, 53, 59, 60, 68, 69, 71, 73, "…", 378, 383, 383, 389, 391], "ζ = 1": [27, 28, 28, 29, 40, 47, 57, 58, 61, 61, 63, 65, 69, 69, 74, "…", 377, 382, 385, 388, 392]}, "(0, 0, ζ)": {"ζ = 0": [0, 0, 0, 41, 43, 51, 53, 56, 58, 59, 60, 63, 68, 68, 74, 74, 79, "…", 379, 380, 388, 389, 391], "ζ = 1/4*": [26, 26, 41, 43, 47, 54, 56, 58, 59, 62, 64, 65, 68, 70, 75, "…", 378, 379, 385, 392, 393], "ζ = 1/2": [41, 41, 45, 45, 52, 52, 58, 58, 62, 62, 68, 68, 73, 73, 78, 78, 79, 79, 81, 81, 85, 85, 87, 87, 89, 89, 91, 91, 94, 94, "…", 361, 361, 368, 368, 375, 375, 382, 382, 394, 394]}}, "density_of_states": {"bin_width_cm-1": 20, "percent_of_modes": [0, 2, 5, 7, 11, 11, 11, 9, 6, 6, 2, 0, 2, 5, 5, 3, 2, 6, 4, 3]}, "mean_frequency_cm-1": 181, "mean_frequency_by_element_cm-1": {"K": 114, "Fe": 199, "S": 218}, "debye_temperature_of_the_mean_frequency_K": 347, "widest_gap_cm-1": 36, "branch_groups": [{"branches": 92, "range_cm-1": [0, 213], "kinetic_energy_percent": {"K": 45, "S": 35, "Fe": 20}}, {"branches": 2, "range_cm-1": [249, 252], "kinetic_energy_percent": {"S": 80, "Fe": 19}}, {"branches": 8, "range_cm-1": [259, 280], "kinetic_energy_percent": {"S": 68, "Fe": 31}}, {"branches": 10, "range_cm-1": [290, 323], "kinetic_energy_percent": {"S": 71, "Fe": 28}}, {"branches": 20, "range_cm-1": [330, 395], "kinetic_energy_percent": {"S": 70, "Fe": 30}}], "zero_point_energy_meV_per_atom": 33.6, "vibrational_free_energy_meV_per_atom": {"50 K": 33, "100 K": 29, "200 K": 9, "298 K": -21, "600 K": -155, "1000 K": -392}, "vibrational_entropy_J_per_K_mol_atoms": {"50 K": 4.1, "100 K": 12.0, "200 K": 24.8, "298 K": 33.7, "600 K": 50.4, "1000 K": 62.9}, "isochoric_heat_capacity_J_per_K_mol_atoms": {"50 K": 7.7, "100 K": 15.2, "200 K": 21.2, "298 K": 23.0, "600 K": 24.4, "1000 K": 24.8}, "isochoric_specific_heat_at_298_K_J_per_g_K": 0.58, "mean_on_site_force_constant_N_per_m": {"K": 34, "Fe": 170, "S": 111}, "rms_displacement_along_one_axis_at_298_K_Å": {"K": 0.154, "Fe": 0.113, "S": 0.13}, "rms_displacement_along_one_axis_at_0_K_Å": {"K": 0.066, "Fe": 0.048, "S": 0.059}, "rms_displacement_by_axis_at_298_K_Å": {"K": {"a": 0.16, "b": 0.154, "c": 0.148}, "Fe": {"a": 0.105, "b": 0.12, "c": 0.115}, "S": {"a": 0.121, "b": 0.137, "c": 0.131}}}, "ground_state": {"method": "r²SCAN+rVV10", "program": "dft", "energy_above_hull_meV_per_atom": 4, "magnetic_order": "antiferromagnetic"}, "notes_on_the_results": {"notes": ["The zone's boundary is listed only where a wave doubles the cell. The softest mode there has 37% of its kinetic energy on S, 35% on K and 28% on Fe, and moves the atoms mostly along c. K moves furthest.", "The forces are those of its calculated antiferromagnetic order at 0 K.", "The remaining notes are on the crystal's structure and ground state.", "In its magnetic order, a distortion shifts atoms by up to 0.08 Å, which is averaged out in the structure that is given."]}, "run_times": {"this_property": ["r²SCAN+rVV10 single point, 598 runs (spin-polarised): from 2.5 min (44 atoms, 72 k-points) to 19 min (88 atoms, 36 k-points) on 16 vCPUs (Intel Xeon), summing to 93 h.", "PBEsol+U single point, 2 runs (44 atoms, spin-polarised): 32 s (12 k-points) and 93 s (40 k-points) on 16 vCPUs (Intel Xeon).", "PBEsol+U relaxation (44 atoms, 12 k-points, spin-polarised, 6 steps): 1.9 min on 16 vCPUs (Intel Xeon).", "PBEsol+U single point with band energies, 2 runs (44 atoms, 40 k-points, spin-polarised): 2.6 min (bands at 7 k-points) and 5.9 min (bands at 46 k-points) on 16 vCPUs (Intel Xeon).", "PBEsol+U DFPT permittivity and Born charges with their ground state (44 atoms, 24 k-points, further k-points of its own for the field's response, spin-polarised): 18 min on 16 vCPUs (Intel Xeon).", "phonopy, phonon spectrum and thermal properties from given force constants (44 atoms): 15 s on 4 vCPUs (AMD EPYC).", "phonopy, phonon density of states from given force constants (44 atoms): 6 s on 4 vCPUs (AMD EPYC).", "phonopy, phonon dispersion from given force constants (44 atoms): 2 s on 4 vCPUs (AMD EPYC).", "Together these used 1492 vCPU-hours."]}}